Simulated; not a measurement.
{"formula": "Cu2MnSb", "space_group": "P4/mmm", "property": "electric field gradients and quadrupole couplings", "method": {"name": "r²SCAN", "program": "dft", "known_error": "In our tests on 74 crystals, none a known magnet or with a U, 83 quadrupole couplings lay typically 10% from the measured ones, but small ones can be far off, and in four salts with nearly degenerate d orbitals Fe's Mössbauer splittings were mostly 1.6 to 3 times too large."}, "notes": ["The gradients are for atoms at rest. Vzz is the tensor's principal value of largest size. A coupling is the size of eQVzz/h, for the isotope's tabulated quadrupole moment Q (Stone, IAEA, INDC(NDS)-0833, 2021).", "Spin–orbit coupling is left out, which can move the gradients at and beside Sb. In our tests it moved some heavy elements' by next to nothing, and Bi's in Bi₂Se₃ by over half.", "The gradients are those of the magnetic state, whose order, uneven filling of the orbitals or slight distortion can give a site a gradient or an asymmetry that the structure's symmetry forbids. Where it makes a site's atoms differ, the largest is given. An NQR line leaves out the hyperfine field of that order, which would split it.", "The remaining notes are on the crystal's structure and ground state.", "r²SCAN can give a metal moments that are too large, or that the real one lacks, and can choose the wrong order."], "caution": "Some of these results are doubtful; see the notes after them.", "structure": {"cell": {"a": 3.931, "c": 3.929}, "sites": [["Cu", "2e", 0, 0.5, 0.5], ["Mn", "1a", 0, 0, 0], ["Sb", "1c", 0.5, 0.5, 0]], "relaxed_in": "r²SCAN", "starting_structure": "a calculated one from the Alexandria database"}, "values": {"sites": {"Cu": {"Vzz_1e21_V_per_m2": -1.81, "asymmetry": 0.16, "Vzz_axis": "at right angles to c", "isotope": "63Cu", "quadrupole_coupling_size_MHz": 9.62, "highest_NQR_line_MHz": 4.83}, "Mn": {"Vzz_1e21_V_per_m2": -2.43, "asymmetry": 0.0, "isotope": "55Mn", "quadrupole_coupling_size_MHz": 19.4, "highest_NQR_line_MHz": 5.82}, "Sb": {"Vzz_1e21_V_per_m2": 9.77, "asymmetry": 0.0, "isotope": "121Sb", "quadrupole_coupling_size_MHz": 128, "highest_NQR_line_MHz": 38.5}}}, "ground_state": {"method": "r²SCAN", "program": "dft", "energy_above_hull_meV_per_atom": 139, "magnetic_order": "antiferromagnetic"}, "notes_on_the_results": {"notes": ["By Löwdin's projections, Cu's d orbitals hold 9.77 electrons, and dxy + dx²−y² − (dxz + dyz)/2 − dz² is −0.01, with z along the axis of Vzz. These counts move charge from anions to cations, so they compare only between sites with like neighbours, and to about 0.03 electron. A positive imbalance makes Vzz more positive, but uneven p orbitals, which aren't counted, often outweigh it.", "At Mn and Sb, a coarser mesh of k-points may change the gradient by up to a quarter, or by 0.04 × 10²¹ V/m² where it is small."]}, "run_times": {"this_property": ["r²SCAN single point with electric field gradients, 2 runs (8 atoms, spin-polarised): 28 s (1,408 k-points) and 64 s (3,328 k-points) on 16 vCPUs (AMD EPYC).", "r²SCAN single point (8 atoms, 1,728 k-points, spin-polarised): 76 s on 16 vCPUs (Intel Xeon).", "Together these used 45 vCPU-minutes."]}}